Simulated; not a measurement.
{"material": "amorphous LuScO₃ on GaN", "family": "amorphous insulators on GaN and silicon carbide", "design": {"channel": "GaN", "host": "Lu", "guest": "Sc", "share": 0.5, "nitrogen": 0}, "what": "one periodic stack of amorphous LuScO₃ and GaN(0001), with two interfaces", "formula": "Ga120Lu22Sc22H18N120O75", "method": "Quenched from the melt with the learned potential PET-MAD, and partly relaxed in r²SCAN with the channel's inner planes held. The barriers use this stack's line-up, HSE06 edges for the channel, and dielectric-dependent PBE0 edges for the vibrating glass. The channel is two mirrored halves, whose backs are capped with hydrogen and face each other across a gap.", "check_against_measurements": {"summary": "Barriers for holes were compared with 18 photoemission values from three groups, mostly of simple oxides on GaN. A change of insulator within one group's values was 0.63 eV off, against 1.03 eV for predicting no change, but among the metal oxides alone it was hardly better than predicting no change. Barriers for electrons failed the same check (1.6 eV off, no better than no change), and oxynitrides, the interface's own dipole and the other properties are unchecked.", "properties": {"barrier for holes": {"bar": "missed, with an error in a change of 0.63 eV, where 0.5 was allowed and predicting no change gives 1.03", "least_change_taken_as_resolved": "0.65 eV"}}, "failed": {"barrier for electrons": "an error in a change of 1.63 eV, against a bar of 0.50 and 1.60 for predicting no change"}}, "caveats": ["The hybrid's gaps of these glasses can miss those of real films by about 2 eV either way. Silica's is 9.9 eV against a measured 8.9 (Afanas'ev and Stesmans, 2000), and MgO's barriers on GaN are 2.3 eV for holes and 0.1 for electrons, against a measured 1.2 and 2.8 (Supardan and colleagues, 2019)."], "caution": "Some of these results are doubtful; see the notes after them.", "quench_ps": 13.8, "barriers_ev": {"electrons": 1.58, "holes": 1.073}, "r2scan_gap_at_one_k_point_ev": 2.43, "largest_force_left_ev_angstrom": 0.098, "structure_from_learned_potential": {"lattice_angstrom": [[9.567, 5.524, 0.0], [-9.567, 5.524, 0.0], [0.0, 0.0, 46.345]], "sites_fractional": [["Ga", 0.0002, 0.5059, 0.603], ["Ga", 0.1702, 0.8351, 0.6073], ["Ga", 0.0027, 0.0024, 0.6048], ["Ga", 0.1717, 0.3384, 0.6049], ["Ga", 0.3356, 0.6699, 0.6059], ["Ga", 0.3379, 0.1687, 0.6042], ["Ga", 0.5033, 0.5008, 0.6064], ["Ga", 0.6703, 0.8366, 0.6052], ["Ga", 0.5021, 0.0004, 0.6066], ["Ga", 0.6684, 0.3356, 0.6063], ["Ga", 0.8357, 0.6684, 0.6059], ["Ga", 0.8376, 0.1717, 0.6059], ["N", 0.1708, 0.6707, 0.5914], ["N", 0.3357, 0.9997, 0.5921], ["N", 0.1698, 0.17, 0.5917], ["N", 0.338, 0.504, 0.5921], ["N", 0.5035, 0.8362, 0.5919], ["N", 0.5024, 0.3361, 0.5913], ["N", 0.6697, 0.6695, 0.5921], ["N", 0.836, 0.0037, 0.5919], ["N", 0.6684, 0.1681, 0.5925], ["N", 0.8312, 0.5017, 0.591], ["N", 0.0036, 0.8347, 0.5923], ["N", 0.0036, 0.3375, 0.5917], ["Ga", 0.1678, 0.6678, 0.5493], ["Ga", 0.3335, 0.9993, 0.5497], ["Ga", 0.1671, 0.1672, 0.5493], ["Ga", 0.3344, 0.5008, 0.5497], ["Ga", 0.5005, 0.8339, 0.5496], ["Ga", 0.5007, 0.3341, 0.5494], ["Ga", 0.6671, 0.6669, 0.5497], ["Ga", 0.8335, 0.0005, 0.5495], ["Ga", 0.6666, 0.1668, 0.5499], ["Ga", 0.8322, 0.5, 0.5491], ["Ga", 0.0007, 0.8331, 0.5498], ["Ga", 0.0004, 0.3335, 0.5493], ["N", 0.0, 0.5, 0.5356], ["N", 0.1667, 0.8333, 0.5356], ["N", 0.0, 0.0, 0.5356], ["N", 0.1667, 0.3333, 0.5356], ["N", 0.3333, 0.6667, 0.5356], ["N", 0.3333, 0.1667, 0.5356], ["N", 0.5, 0.5, 0.5356], ["N", 0.6667, 0.8333, 0.5356], ["N", 0.5, 0.0, 0.5356], ["N", 0.6667, 0.3333, 0.5356], ["N", 0.8333, 0.6667, 0.5356], ["N", 0.8333, 0.1667, 0.5356], ["Ga", 0.0, 0.5, 0.4933], ["Ga", 0.1667, 0.8333, 0.4933], ["Ga", 0.0, 0.0, 0.4933], ["Ga", 0.1667, 0.3333, 0.4933], ["Ga", 0.3333, 0.6667, 0.4933], ["Ga", 0.3333, 0.1667, 0.4933], ["Ga", 0.5, 0.5, 0.4933], ["Ga", 0.6667, 0.8333, 0.4933], ["Ga", 0.5, 0.0, 0.4933], ["Ga", 0.6667, 0.3333, 0.4933], ["Ga", 0.8333, 0.6667, 0.4933], ["Ga", 0.8333, 0.1667, 0.4933], ["N", 0.1667, 0.6667, 0.4795], ["N", 0.3333, 1.0, 0.4795], ["N", 0.1667, 0.1667, 0.4795], ["N", 0.3333, 0.5, 0.4795], ["N", 0.5, 0.8333, 0.4795], ["N", 0.5, 0.3333, 0.4795], ["N", 0.6667, 0.6667, 0.4795], ["N", 0.8333, 1.0, 0.4795], ["N", 0.6667, 0.1667, 0.4795], ["N", 0.8333, 0.5, 0.4795], ["N", 0.0, 0.8333, 0.4795], ["N", 1.0, 0.3333, 0.4795], ["Ga", 0.1667, 0.6667, 0.4373], ["Ga", 0.3333, 1.0, 0.4373], ["Ga", 0.1667, 0.1667, 0.4373], ["Ga", 0.3333, 0.5, 0.4373], ["Ga", 0.5, 0.8333, 0.4373], ["Ga", 0.5, 0.3333, 0.4373], ["Ga", 0.6667, 0.6667, 0.4373], ["Ga", 0.8333, 1.0, 0.4373], ["Ga", 0.6667, 0.1667, 0.4373], ["Ga", 0.8333, 0.5, 0.4373], ["Ga", 0.0, 0.8333, 0.4373], ["Ga", 1.0, 0.3333, 0.4373], ["N", 0.0, 0.5, 0.4235], ["N", 0.1667, 0.8333, 0.4235], ["N", 0.0, 0.0, 0.4235], ["N", 0.1667, 0.3333, 0.4235], ["N", 0.3333, 0.6667, 0.4235], ["N", 0.3333, 0.1667, 0.4235], ["N", 0.5, 0.5, 0.4235], ["N", 0.6667, 0.8333, 0.4235], ["N", 0.5, 0.0, 0.4235], ["N", 0.6667, 0.3333, 0.4235], ["N", 0.8333, 0.6667, 0.4235], ["N", 0.8333, 0.1667, 0.4235], ["Ga", 0.0, 0.5, 0.3812], ["Ga", 0.1667, 0.8333, 0.3812], ["Ga", 0.0, 0.0, 0.3812], ["Ga", 0.1667, 0.3333, 0.3812], ["Ga", 0.3333, 0.6667, 0.3812], ["Ga", 0.3333, 0.1667, 0.3812], ["Ga", 0.5, 0.5, 0.3812], ["Ga", 0.6667, 0.8333, 0.3812], ["Ga", 0.5, 0.0, 0.3812], ["Ga", 0.6667, 0.3333, 0.3812], ["Ga", 0.8333, 0.6667, 0.3812], ["Ga", 0.8333, 0.1667, 0.3812], ["N", 0.1667, 0.6667, 0.3674], ["N", 0.3333, 1.0, 0.3674], ["N", 0.1667, 0.1667, 0.3674], ["N", 0.3333, 0.5, 0.3674], ["N", 0.5, 0.8333, 0.3674], ["N", 0.5, 0.3333, 0.3674], ["N", 0.6667, 0.6667, 0.3674], ["N", 0.8333, 1.0, 0.3674], ["N", 0.6667, 0.1667, 0.3674], ["N", 0.8333, 0.5, 0.3674], ["N", 0.0, 0.8333, 0.3674], ["N", 1.0, 0.3333, 0.3674], ["H", 0.3333, 1.0, 0.3454], ["H", 0.1667, 0.1667, 0.3454], ["H", 0.3333, 0.5, 0.3454], ["H", 0.5, 0.8333, 0.3454], ["H", 0.6667, 0.6667, 0.3454], ["H", 0.6667, 0.1667, 0.3454], ["H", 0.8333, 0.5, 0.3454], ["H", 0.0, 0.8333, 0.3454], ["H", 1.0, 0.3333, 0.3454], ["Ga", 0.994, 0.492, 0.0008], ["Ga", 0.1649, 0.8287, 0.002], ["Ga", 0.9965, 0.9986, 0.0008], ["Ga", 0.163, 0.3298, 0.9996], ["Ga", 0.3327, 0.6628, 0.0004], ["Ga", 0.3302, 0.1628, 0.0004], ["Ga", 0.4965, 0.4966, 0.9989], ["Ga", 0.6657, 0.8307, 0.9984], ["Ga", 0.4981, 0.9963, 0.9996], ["Ga", 0.6623, 0.3284, 0.9992], ["Ga", 0.8263, 0.6587, 0.0018], ["Ga", 0.8298, 0.1611, 0.9983], ["N", 0.1628, 0.66, 0.014], ["N", 0.3324, 0.9973, 0.0139], ["N", 0.1647, 0.1637, 0.014], ["N", 0.3301, 0.4952, 0.0135], ["N", 0.4999, 0.8313, 0.0134], ["N", 0.4971, 0.3298, 0.0134], ["N", 0.6619, 0.6642, 0.0139], ["N", 0.8293, 0.9966, 0.0135], ["N", 0.6645, 0.1631, 0.0131], ["N", 0.8284, 0.4931, 0.0143], ["N", 0.9961, 0.8295, 0.0138], ["N", 0.9951, 0.3264, 0.0139], ["Ga", 0.1663, 0.6654, 0.0562], ["Ga", 0.334, 0.0002, 0.0561], ["Ga", 0.1667, 0.1666, 0.0561], ["Ga", 0.3331, 0.4992, 0.0557], ["Ga", 0.5006, 0.8334, 0.0557], ["Ga", 0.5001, 0.3333, 0.0557], ["Ga", 0.6656, 0.6667, 0.0559], ["Ga", 0.8324, 0.9997, 0.0557], ["Ga", 0.6669, 0.1665, 0.0555], ["Ga", 0.8326, 0.4987, 0.0563], ["Ga", 0.9995, 0.8331, 0.0562], ["Ga", 0.9993, 0.3319, 0.0559], ["N", 0.0, 0.5, 0.0698], ["N", 0.1667, 0.8333, 0.0698], ["N", 0.0, 0.0, 0.0698], ["N", 0.1667, 0.3333, 0.0698], ["N", 0.3333, 0.6667, 0.0698], ["N", 0.3333, 0.1667, 0.0698], ["N", 0.5, 0.5, 0.0698], ["N", 0.6667, 0.8333, 0.0698], ["N", 0.5, 0.0, 0.0698], ["N", 0.6667, 0.3333, 0.0698], ["N", 0.8333, 0.6667, 0.0698], ["N", 0.8333, 0.1667, 0.0698], ["Ga", 0.0, 0.5, 0.1121], ["Ga", 0.1667, 0.8333, 0.1121], ["Ga", 0.0, 0.0, 0.1121], ["Ga", 0.1667, 0.3333, 0.1121], ["Ga", 0.3333, 0.6667, 0.1121], ["Ga", 0.3333, 0.1667, 0.1121], ["Ga", 0.5, 0.5, 0.1121], ["Ga", 0.6667, 0.8333, 0.1121], ["Ga", 0.5, 0.0, 0.1121], ["Ga", 0.6667, 0.3333, 0.1121], ["Ga", 0.8333, 0.6667, 0.1121], ["Ga", 0.8333, 0.1667, 0.1121], ["N", 0.1667, 0.6667, 0.1259], ["N", 0.3333, 1.0, 0.1259], ["N", 0.1667, 0.1667, 0.1259], ["N", 0.3333, 0.5, 0.1259], ["N", 0.5, 0.8333, 0.1259], ["N", 0.5, 0.3333, 0.1259], ["N", 0.6667, 0.6667, 0.1259], ["N", 0.8333, 1.0, 0.1259], ["N", 0.6667, 0.1667, 0.1259], ["N", 0.8333, 0.5, 0.1259], ["N", 0.0, 0.8333, 0.1259], ["N", 1.0, 0.3333, 0.1259], ["Ga", 0.1667, 0.6667, 0.1681], ["Ga", 0.3333, 1.0, 0.1681], ["Ga", 0.1667, 0.1667, 0.1681], ["Ga", 0.3333, 0.5, 0.1681], ["Ga", 0.5, 0.8333, 0.1681], ["Ga", 0.5, 0.3333, 0.1681], ["Ga", 0.6667, 0.6667, 0.1681], ["Ga", 0.8333, 1.0, 0.1681], ["Ga", 0.6667, 0.1667, 0.1681], ["Ga", 0.8333, 0.5, 0.1681], ["Ga", 0.0, 0.8333, 0.1681], ["Ga", 1.0, 0.3333, 0.1681], ["N", 0.0, 0.5, 0.1819], ["N", 0.1667, 0.8333, 0.1819], ["N", 0.0, 0.0, 0.1819], ["N", 0.1667, 0.3333, 0.1819], ["N", 0.3333, 0.6667, 0.1819], ["N", 0.3333, 0.1667, 0.1819], ["N", 0.5, 0.5, 0.1819], ["N", 0.6667, 0.8333, 0.1819], ["N", 0.5, 0.0, 0.1819], ["N", 0.6667, 0.3333, 0.1819], ["N", 0.8333, 0.6667, 0.1819], ["N", 0.8333, 0.1667, 0.1819], ["Ga", 0.0, 0.5, 0.2242], ["Ga", 0.1667, 0.8333, 0.2242], ["Ga", 0.0, 0.0, 0.2242], ["Ga", 0.1667, 0.3333, 0.2242], ["Ga", 0.3333, 0.6667, 0.2242], ["Ga", 0.3333, 0.1667, 0.2242], ["Ga", 0.5, 0.5, 0.2242], ["Ga", 0.6667, 0.8333, 0.2242], ["Ga", 0.5, 0.0, 0.2242], ["Ga", 0.6667, 0.3333, 0.2242], ["Ga", 0.8333, 0.6667, 0.2242], ["Ga", 0.8333, 0.1667, 0.2242], ["N", 0.1667, 0.6667, 0.238], ["N", 0.3333, 1.0, 0.238], ["N", 0.1667, 0.1667, 0.238], ["N", 0.3333, 0.5, 0.238], ["N", 0.5, 0.8333, 0.238], ["N", 0.5, 0.3333, 0.238], ["N", 0.6667, 0.6667, 0.238], ["N", 0.8333, 1.0, 0.238], ["N", 0.6667, 0.1667, 0.238], ["N", 0.8333, 0.5, 0.238], ["N", 0.0, 0.8333, 0.238], ["N", 1.0, 0.3333, 0.238], ["H", 0.3333, 1.0, 0.26], ["H", 0.1667, 0.1667, 0.26], ["H", 0.3333, 0.5, 0.26], ["H", 0.5, 0.8333, 0.26], ["H", 0.6667, 0.6667, 0.26], ["H", 0.6667, 0.1667, 0.26], ["H", 0.8333, 0.5, 0.26], ["H", 0.0, 0.8333, 0.26], ["H", 1.0, 0.3333, 0.26], ["O", 0.2727, 0.5719, 0.8572], ["O", 0.7146, 0.6609, 0.8224], ["O", 0.4106, 0.4016, 0.7868], ["Sc", 0.2115, 0.7403, 0.7797], ["Lu", 0.1596, 0.6438, 0.9374], ["Sc", 0.9837, 0.8208, 0.9433], ["O", 0.7398, 0.1772, 0.8082], ["O", 0.0234, 0.3343, 0.7089], ["Lu", 0.1787, 0.1694, 0.6651], ["O", 0.0747, 0.7119, 0.7441], ["O", 0.2225, 0.1318, 0.8482], ["O", 0.2158, 0.5677, 0.7601], ["Lu", 0.6908, 0.0234, 0.6716], ["Lu", 0.0622, 0.7911, 0.8814], ["O", 0.6784, 0.929, 0.8244], ["O", 0.5109, 0.6666, 0.9085], ["O", 0.652, 0.3352, 0.6458], ["Sc", 0.0586, 0.4654, 0.8562], ["Sc", 0.5294, 0.9946, 0.8046], ["O", 0.3219, 0.1566, 0.9597], ["O", 0.8394, 0.5184, 0.698], ["O", 0.2413, 0.889, 0.8556], ["O", 0.5061, 0.4964, 0.9596], ["O", 0.8249, 0.9893, 0.7009], ["Lu", 0.689, 0.8255, 0.7342], ["O", 0.9592, 0.0246, 0.821], ["O", 0.1394, 0.9732, 0.9129], ["Lu", 0.4956, 0.822, 0.9325], ["Lu", 0.0178, 0.3698, 0.6647], ["Lu", 0.1244, 0.9734, 0.8145], ["O", 0.5198, 0.5128, 0.6464], ["O", 0.0092, 0.0071, 0.6448], ["O", 0.0636, 0.7614, 0.8013], ["Sc", 0.6591, 0.6526, 0.9337], ["O", 0.1416, 0.31, 0.9602], ["O", 0.8203, 0.1512, 0.9579], ["Lu", 0.3234, 0.4978, 0.8956], ["Sc", 0.0064, 0.6626, 0.6696], ["Lu", 0.4901, 0.1645, 0.6715], ["O", 0.5558, 0.3432, 0.6995], ["O", 0.6566, 0.3201, 0.9588], ["O", 0.9935, 0.9971, 0.9606], ["Sc", 0.8977, 0.639, 0.8252], ["Sc", 0.0732, 0.5237, 0.7288], ["Lu", 0.4865, 0.3299, 0.9318], ["O", 0.8735, 0.4345, 0.7486], ["O", 0.9594, 0.8248, 0.8484], ["O", 0.1918, 0.0615, 0.7707], ["O", 0.9923, 0.6644, 0.9189], ["O", 0.5137, 0.8374, 0.6999], ["O", 0.3407, 0.9227, 0.76], ["O", 0.163, 0.8256, 0.9621], ["O", 0.5012, 0.9949, 0.6475], ["Sc", 0.1583, 0.1631, 0.9369], ["Sc", 0.6687, 0.496, 0.6709], ["O", 0.9605, 0.2571, 0.8576], ["O", 0.0083, 0.2519, 0.7716], ["Lu", 0.4028, 0.2034, 0.7772], ["O", 0.6626, 0.0076, 0.9092], ["O", 0.5156, 0.9959, 0.8529], ["O", 0.6771, 0.6809, 0.6957], ["O", 0.1732, 0.8197, 0.6474], ["Sc", 0.6263, 0.5369, 0.7898], ["Sc", 0.3533, 0.7938, 0.8533], ["O", 0.1525, 0.1144, 0.7088], ["Lu", 0.1772, 0.9409, 0.7303], ["Sc", 0.8607, 0.3635, 0.7901], ["Sc", 0.5057, 0.9971, 0.7332], ["Lu", 0.5113, 0.6741, 0.6694], ["O", 0.8196, 0.6468, 0.9619], ["O", 0.3366, 0.6738, 0.9611], ["O", 0.0045, 0.1593, 0.9126], ["O", 0.9858, 0.8047, 0.7022], ["O", 0.6205, 0.951, 0.7619], ["Sc", 0.8764, 0.6489, 0.7324], ["Sc", 0.6992, 0.3217, 0.7223], ["Sc", 0.324, 0.8162, 0.6727], ["O", 0.3629, 0.7962, 0.8111], ["O", 0.3377, 0.164, 0.6442], ["O", 0.484, 0.1519, 0.9072], ["Lu", 0.322, 0.9864, 0.9332], ["O", 0.823, 0.3209, 0.9133], ["O", 0.353, 0.6859, 0.6457], ["O", 0.7151, 0.6503, 0.7546], ["O", 0.8777, 0.9579, 0.7553], ["O", 0.4271, 0.111, 0.8137], ["O", 0.5628, 0.1966, 0.7524], ["O", 0.7606, 0.4665, 0.8007], ["O", 0.6657, 0.4953, 0.9127], ["Lu", 0.8325, 0.0546, 0.79], ["O", 0.8382, 0.8114, 0.9165], ["O", 0.3062, 0.3042, 0.9073], ["O", 0.3488, 0.9789, 0.7011], ["O", 0.8416, 0.6709, 0.6467], ["O", 0.8298, 0.9721, 0.8754], ["Lu", 0.3929, 0.1024, 0.8602], ["O", 0.9869, 0.5136, 0.6424], ["Sc", 0.7904, 0.8483, 0.8408], ["Lu", 0.7356, 0.0879, 0.8606], ["Lu", 0.1956, 0.4155, 0.7888], ["Sc", 0.6615, 0.1611, 0.9332], ["O", 0.8494, 0.1858, 0.6461], ["Lu", 0.9977, 0.142, 0.7296], ["Sc", 0.8257, 0.982, 0.9249], ["O", 0.154, 0.6338, 0.6915], ["O", 0.6491, 0.1459, 0.7013], ["O", 0.9835, 0.4756, 0.9607], ["O", 0.3128, 0.8087, 0.9086], ["O", 0.6783, 0.8427, 0.6463], ["O", 0.0496, 0.4624, 0.8115], ["Lu", 0.044, 0.127, 0.8667], ["Lu", 0.8611, 0.8493, 0.6727], ["O", 0.6686, 0.8302, 0.9578], ["Sc", 0.8208, 0.486, 0.9326], ["Sc", 0.9872, 0.3159, 0.9343], ["O", 0.1712, 0.3388, 0.6457], ["O", 0.1322, 0.4774, 0.9086], ["O", 0.9794, 0.59, 0.859], ["O", 0.4971, 0.998, 0.959]]}, "structure_after_r2scan": {"lattice_angstrom": [[9.567, 5.524, 0.0], [-9.567, 5.524, 0.0], [0.0, 0.0, 46.345]], "sites_fractional": [["Ga", 0.9993, 0.5054, 0.6031], ["Ga", 0.169, 0.8343, 0.6071], ["Ga", 0.0015, 0.0016, 0.6046], ["Ga", 0.1699, 0.3381, 0.6049], ["Ga", 0.3348, 0.6696, 0.606], ["Ga", 0.3367, 0.1683, 0.6041], ["Ga", 0.5022, 0.5007, 0.6063], ["Ga", 0.6689, 0.8359, 0.6054], ["Ga", 0.5009, 0.0001, 0.6066], ["Ga", 0.6671, 0.3353, 0.6063], ["Ga", 0.8346, 0.6681, 0.6058], ["Ga", 0.8358, 0.1706, 0.6057], ["N", 0.1699, 0.6701, 0.5913], ["N", 0.3347, 0.9996, 0.5921], ["N", 0.1687, 0.1698, 0.5916], ["N", 0.3368, 0.5036, 0.5921], ["N", 0.5027, 0.8359, 0.5919], ["N", 0.5012, 0.3358, 0.5913], ["N", 0.6687, 0.6693, 0.592], ["N", 0.8349, 0.003, 0.5918], ["N", 0.6673, 0.1678, 0.5924], ["N", 0.8305, 0.5016, 0.5909], ["N", 0.0027, 0.8343, 0.5921], ["N", 0.0021, 0.3369, 0.5916], ["Ga", 0.1678, 0.6678, 0.5495], ["Ga", 0.3335, 0.9993, 0.5498], ["Ga", 0.1671, 0.1672, 0.5494], ["Ga", 0.3343, 0.5009, 0.5498], ["Ga", 0.5004, 0.8339, 0.5498], ["Ga", 0.5006, 0.3342, 0.5495], ["Ga", 0.667, 0.6669, 0.5498], ["Ga", 0.8332, 0.0004, 0.5496], ["Ga", 0.6664, 0.1668, 0.55], ["Ga", 0.8321, 0.5001, 0.5492], ["Ga", 0.0006, 0.833, 0.5498], ["Ga", 0.0002, 0.3335, 0.5494], ["N", 0.0, 0.5, 0.5356], ["N", 0.1667, 0.8333, 0.5356], ["N", 0.0, 0.0, 0.5356], ["N", 0.1667, 0.3333, 0.5356], ["N", 0.3333, 0.6667, 0.5356], ["N", 0.3333, 0.1667, 0.5356], ["N", 0.5, 0.5, 0.5356], ["N", 0.6667, 0.8333, 0.5356], ["N", 0.5, 0.0, 0.5356], ["N", 0.6667, 0.3333, 0.5356], ["N", 0.8333, 0.6667, 0.5356], ["N", 0.8333, 0.1667, 0.5356], ["Ga", 0.0, 0.5, 0.4933], ["Ga", 0.1667, 0.8333, 0.4933], ["Ga", 0.0, 0.0, 0.4933], ["Ga", 0.1667, 0.3333, 0.4933], ["Ga", 0.3333, 0.6667, 0.4933], ["Ga", 0.3333, 0.1667, 0.4933], ["Ga", 0.5, 0.5, 0.4933], ["Ga", 0.6667, 0.8333, 0.4933], ["Ga", 0.5, 0.0, 0.4933], ["Ga", 0.6667, 0.3333, 0.4933], ["Ga", 0.8333, 0.6667, 0.4933], ["Ga", 0.8333, 0.1667, 0.4933], ["N", 0.1667, 0.6667, 0.4795], ["N", 0.3333, 1.0, 0.4795], ["N", 0.1667, 0.1667, 0.4795], ["N", 0.3333, 0.5, 0.4795], ["N", 0.5, 0.8333, 0.4795], ["N", 0.5, 0.3333, 0.4795], ["N", 0.6667, 0.6667, 0.4795], ["N", 0.8333, 1.0, 0.4795], ["N", 0.6667, 0.1667, 0.4795], ["N", 0.8333, 0.5, 0.4795], ["N", 0.0, 0.8333, 0.4795], ["N", 1.0, 0.3333, 0.4795], ["Ga", 0.1667, 0.6667, 0.4373], ["Ga", 0.3333, 1.0, 0.4373], ["Ga", 0.1667, 0.1667, 0.4373], ["Ga", 0.3333, 0.5, 0.4373], ["Ga", 0.5, 0.8333, 0.4373], ["Ga", 0.5, 0.3333, 0.4373], ["Ga", 0.6667, 0.6667, 0.4373], ["Ga", 0.8333, 1.0, 0.4373], ["Ga", 0.6667, 0.1667, 0.4373], ["Ga", 0.8333, 0.5, 0.4373], ["Ga", 0.0, 0.8333, 0.4373], ["Ga", 1.0, 0.3333, 0.4373], ["N", 0.0, 0.5, 0.4235], ["N", 0.1667, 0.8333, 0.4235], ["N", 0.0, 0.0, 0.4235], ["N", 0.1667, 0.3333, 0.4235], ["N", 0.3333, 0.6667, 0.4235], ["N", 0.3333, 0.1667, 0.4235], ["N", 0.5, 0.5, 0.4235], ["N", 0.6667, 0.8333, 0.4235], ["N", 0.5, 0.0, 0.4235], ["N", 0.6667, 0.3333, 0.4235], ["N", 0.8333, 0.6667, 0.4235], ["N", 0.8333, 0.1667, 0.4235], ["Ga", 0.0, 0.5, 0.3812], ["Ga", 0.1667, 0.8333, 0.3812], ["Ga", 0.0, 0.0, 0.3812], ["Ga", 0.1667, 0.3333, 0.3812], ["Ga", 0.3333, 0.6667, 0.3812], ["Ga", 0.3333, 0.1667, 0.3812], ["Ga", 0.5, 0.5, 0.3812], ["Ga", 0.6667, 0.8333, 0.3812], ["Ga", 0.5, 0.0, 0.3812], ["Ga", 0.6667, 0.3333, 0.3812], ["Ga", 0.8333, 0.6667, 0.3812], ["Ga", 0.8333, 0.1667, 0.3812], ["N", 0.1667, 0.6667, 0.3674], ["N", 0.3333, 1.0, 0.3674], ["N", 0.1667, 0.1667, 0.3674], ["N", 0.3333, 0.5, 0.3674], ["N", 0.5, 0.8333, 0.3674], ["N", 0.5, 0.3333, 0.3674], ["N", 0.6667, 0.6667, 0.3674], ["N", 0.8333, 1.0, 0.3674], ["N", 0.6667, 0.1667, 0.3674], ["N", 0.8333, 0.5, 0.3674], ["N", 0.0, 0.8333, 0.3674], ["N", 1.0, 0.3333, 0.3674], ["H", 0.3333, 1.0, 0.3454], ["H", 0.1667, 0.1667, 0.3454], ["H", 0.3333, 0.5, 0.3454], ["H", 0.5, 0.8333, 0.3454], ["H", 0.6667, 0.6667, 0.3454], ["H", 0.6667, 0.1667, 0.3454], ["H", 0.8333, 0.5, 0.3454], ["H", 0.0, 0.8333, 0.3454], ["H", 1.0, 0.3333, 0.3454], ["Ga", 0.9961, 0.4944, 0.0007], ["Ga", 0.1672, 0.8311, 0.0018], ["Ga", 0.9979, 0.0016, 0.0005], ["Ga", 0.1646, 0.3317, 0.9995], ["Ga", 0.334, 0.6648, 0.0003], ["Ga", 0.332, 0.1654, 0.0], ["Ga", 0.4989, 0.4994, 0.9989], ["Ga", 0.6676, 0.8329, 0.9984], ["Ga", 0.4994, 0.9984, 0.9996], ["Ga", 0.6638, 0.3307, 0.9993], ["Ga", 0.8277, 0.6609, 0.0016], ["Ga", 0.8314, 0.1635, 0.9984], ["N", 0.1644, 0.6623, 0.014], ["N", 0.334, 0.9997, 0.0139], ["N", 0.1663, 0.1657, 0.0139], ["N", 0.3319, 0.4972, 0.0134], ["N", 0.5016, 0.8334, 0.0133], ["N", 0.4987, 0.332, 0.0134], ["N", 0.6639, 0.6666, 0.0139], ["N", 0.8308, 0.9988, 0.0135], ["N", 0.666, 0.1652, 0.0131], ["N", 0.8302, 0.4955, 0.0141], ["N", 0.9979, 0.8321, 0.0134], ["N", 0.9968, 0.3286, 0.0138], ["Ga", 0.1664, 0.6657, 0.0561], ["Ga", 0.3342, 0.0006, 0.056], ["Ga", 0.1669, 0.1669, 0.0559], ["Ga", 0.3332, 0.4993, 0.0556], ["Ga", 0.5008, 0.8337, 0.0556], ["Ga", 0.5001, 0.3335, 0.0556], ["Ga", 0.6657, 0.667, 0.0558], ["Ga", 0.8325, 0.9999, 0.0556], ["Ga", 0.667, 0.1667, 0.0554], ["Ga", 0.8328, 0.499, 0.0561], ["Ga", 0.9996, 0.8334, 0.0559], ["Ga", 0.9994, 0.3322, 0.0557], ["N", 0.0, 0.5, 0.0698], ["N", 0.1667, 0.8333, 0.0698], ["N", 0.0, 0.0, 0.0698], ["N", 0.1667, 0.3333, 0.0698], ["N", 0.3333, 0.6667, 0.0698], ["N", 0.3333, 0.1667, 0.0698], ["N", 0.5, 0.5, 0.0698], ["N", 0.6667, 0.8333, 0.0698], ["N", 0.5, 0.0, 0.0698], ["N", 0.6667, 0.3333, 0.0698], ["N", 0.8333, 0.6667, 0.0698], ["N", 0.8333, 0.1667, 0.0698], ["Ga", 0.0, 0.5, 0.1121], ["Ga", 0.1667, 0.8333, 0.1121], ["Ga", 0.0, 0.0, 0.1121], ["Ga", 0.1667, 0.3333, 0.1121], ["Ga", 0.3333, 0.6667, 0.1121], ["Ga", 0.3333, 0.1667, 0.1121], ["Ga", 0.5, 0.5, 0.1121], ["Ga", 0.6667, 0.8333, 0.1121], ["Ga", 0.5, 0.0, 0.1121], ["Ga", 0.6667, 0.3333, 0.1121], ["Ga", 0.8333, 0.6667, 0.1121], ["Ga", 0.8333, 0.1667, 0.1121], ["N", 0.1667, 0.6667, 0.1259], ["N", 0.3333, 1.0, 0.1259], ["N", 0.1667, 0.1667, 0.1259], ["N", 0.3333, 0.5, 0.1259], ["N", 0.5, 0.8333, 0.1259], ["N", 0.5, 0.3333, 0.1259], ["N", 0.6667, 0.6667, 0.1259], ["N", 0.8333, 1.0, 0.1259], ["N", 0.6667, 0.1667, 0.1259], ["N", 0.8333, 0.5, 0.1259], ["N", 0.0, 0.8333, 0.1259], ["N", 1.0, 0.3333, 0.1259], ["Ga", 0.1667, 0.6667, 0.1681], ["Ga", 0.3333, 1.0, 0.1681], ["Ga", 0.1667, 0.1667, 0.1681], ["Ga", 0.3333, 0.5, 0.1681], ["Ga", 0.5, 0.8333, 0.1681], ["Ga", 0.5, 0.3333, 0.1681], ["Ga", 0.6667, 0.6667, 0.1681], ["Ga", 0.8333, 1.0, 0.1681], ["Ga", 0.6667, 0.1667, 0.1681], ["Ga", 0.8333, 0.5, 0.1681], ["Ga", 0.0, 0.8333, 0.1681], ["Ga", 1.0, 0.3333, 0.1681], ["N", 0.0, 0.5, 0.1819], ["N", 0.1667, 0.8333, 0.1819], ["N", 0.0, 0.0, 0.1819], ["N", 0.1667, 0.3333, 0.1819], ["N", 0.3333, 0.6667, 0.1819], ["N", 0.3333, 0.1667, 0.1819], ["N", 0.5, 0.5, 0.1819], ["N", 0.6667, 0.8333, 0.1819], ["N", 0.5, 0.0, 0.1819], ["N", 0.6667, 0.3333, 0.1819], ["N", 0.8333, 0.6667, 0.1819], ["N", 0.8333, 0.1667, 0.1819], ["Ga", 0.0, 0.5, 0.2242], ["Ga", 0.1667, 0.8333, 0.2242], ["Ga", 0.0, 0.0, 0.2242], ["Ga", 0.1667, 0.3333, 0.2242], ["Ga", 0.3333, 0.6667, 0.2242], ["Ga", 0.3333, 0.1667, 0.2242], ["Ga", 0.5, 0.5, 0.2242], ["Ga", 0.6667, 0.8333, 0.2242], ["Ga", 0.5, 0.0, 0.2242], ["Ga", 0.6667, 0.3333, 0.2242], ["Ga", 0.8333, 0.6667, 0.2242], ["Ga", 0.8333, 0.1667, 0.2242], ["N", 0.1667, 0.6667, 0.238], ["N", 0.3333, 1.0, 0.238], ["N", 0.1667, 0.1667, 0.238], ["N", 0.3333, 0.5, 0.238], ["N", 0.5, 0.8333, 0.238], ["N", 0.5, 0.3333, 0.238], ["N", 0.6667, 0.6667, 0.238], ["N", 0.8333, 1.0, 0.238], ["N", 0.6667, 0.1667, 0.238], ["N", 0.8333, 0.5, 0.238], ["N", 0.0, 0.8333, 0.238], ["N", 1.0, 0.3333, 0.238], ["H", 0.3333, 1.0, 0.26], ["H", 0.1667, 0.1667, 0.26], ["H", 0.3333, 0.5, 0.26], ["H", 0.5, 0.8333, 0.26], ["H", 0.6667, 0.6667, 0.26], ["H", 0.6667, 0.1667, 0.26], ["H", 0.8333, 0.5, 0.26], ["H", 0.0, 0.8333, 0.26], ["H", 1.0, 0.3333, 0.26], ["O", 0.2703, 0.5822, 0.8572], ["O", 0.7065, 0.6688, 0.8221], ["O", 0.4071, 0.4069, 0.7862], ["Sc", 0.2074, 0.7432, 0.7806], ["Lu", 0.1635, 0.6482, 0.9365], ["Sc", 0.989, 0.826, 0.9442], ["O", 0.7316, 0.1876, 0.8053], ["O", 0.0251, 0.3345, 0.7092], ["Lu", 0.1754, 0.1689, 0.665], ["O", 0.0699, 0.7105, 0.7446], ["O", 0.2181, 0.1439, 0.8471], ["O", 0.2141, 0.5716, 0.7603], ["Lu", 0.6877, 0.0223, 0.6721], ["Lu", 0.0469, 0.7996, 0.8818], ["O", 0.6749, 0.9443, 0.8252], ["O", 0.5147, 0.6705, 0.9082], ["O", 0.649, 0.3348, 0.6455], ["Sc", 0.0554, 0.475, 0.8561], ["Sc", 0.5249, 0.0026, 0.8055], ["O", 0.326, 0.1618, 0.9594], ["O", 0.836, 0.5172, 0.6973], ["O", 0.2342, 0.8983, 0.8577], ["O", 0.5123, 0.5018, 0.9597], ["O", 0.8257, 0.9911, 0.7008], ["Lu", 0.6891, 0.8303, 0.7345], ["O", 0.9546, 0.0342, 0.8205], ["O", 0.1424, 0.9798, 0.9135], ["Lu", 0.4994, 0.825, 0.9328], ["Lu", 0.0109, 0.3661, 0.6651], ["Lu", 0.1205, 0.9826, 0.8136], ["O", 0.5171, 0.5136, 0.6461], ["O", 0.0069, 0.0058, 0.6444], ["O", 0.0621, 0.7706, 0.8013], ["Sc", 0.6642, 0.6571, 0.9333], ["O", 0.1436, 0.3119, 0.9602], ["O", 0.823, 0.1554, 0.958], ["Lu", 0.3267, 0.5044, 0.8943], ["Sc", 0.0041, 0.6622, 0.6696], ["Lu", 0.4869, 0.1639, 0.6717], ["O", 0.5515, 0.3433, 0.6991], ["O", 0.6602, 0.3255, 0.959], ["O", 0.9953, 0.0016, 0.9603], ["Sc", 0.8942, 0.6492, 0.8248], ["Sc", 0.0716, 0.5248, 0.7291], ["Lu", 0.4901, 0.3356, 0.9314], ["O", 0.8692, 0.438, 0.748], ["O", 0.9531, 0.8343, 0.847], ["O", 0.1861, 0.0669, 0.7692], ["O", 0.9953, 0.6694, 0.9189], ["O", 0.512, 0.8389, 0.6997], ["O", 0.3343, 0.9223, 0.7595], ["O", 0.168, 0.8301, 0.9619], ["O", 0.5, 0.9961, 0.6473], ["Sc", 0.1624, 0.1676, 0.9361], ["Sc", 0.6665, 0.4965, 0.6707], ["O", 0.9526, 0.2652, 0.8574], ["O", 0.007, 0.259, 0.7713], ["Lu", 0.3971, 0.208, 0.7764], ["O", 0.6634, 0.0116, 0.9097], ["O", 0.5107, 0.0083, 0.8532], ["O", 0.6758, 0.6806, 0.6954], ["O", 0.171, 0.8188, 0.6471], ["Sc", 0.6224, 0.5448, 0.7897], ["Sc", 0.3474, 0.8039, 0.8551], ["O", 0.1495, 0.1111, 0.7083], ["Lu", 0.1742, 0.9386, 0.7301], ["Sc", 0.8591, 0.3747, 0.7899], ["Sc", 0.5009, 0.9974, 0.7335], ["Lu", 0.5088, 0.6736, 0.67], ["O", 0.8232, 0.6516, 0.9619], ["O", 0.3384, 0.6781, 0.9611], ["O", 0.0066, 0.1634, 0.9122], ["O", 0.9838, 0.8022, 0.7019], ["O", 0.6158, 0.9512, 0.7618], ["Sc", 0.8727, 0.6463, 0.7324], ["Sc", 0.6939, 0.3215, 0.7223], ["Sc", 0.321, 0.8157, 0.6728], ["O", 0.3578, 0.8058, 0.8124], ["O", 0.3345, 0.1637, 0.644], ["O", 0.4878, 0.1588, 0.9073], ["Lu", 0.3257, 0.9901, 0.9323], ["O", 0.8251, 0.3236, 0.9133], ["O", 0.3517, 0.6859, 0.6456], ["O", 0.7144, 0.6556, 0.7543], ["O", 0.8739, 0.9638, 0.7561], ["O", 0.4137, 0.1122, 0.8133], ["O", 0.5537, 0.1963, 0.7516], ["O", 0.759, 0.4783, 0.8], ["O", 0.671, 0.5006, 0.9126], ["Lu", 0.8271, 0.0645, 0.7899], ["O", 0.8471, 0.8158, 0.9155], ["O", 0.3115, 0.3114, 0.9068], ["O", 0.3458, 0.9787, 0.7006], ["O", 0.8399, 0.6712, 0.6464], ["O", 0.8266, 0.9777, 0.8755], ["Lu", 0.3861, 0.112, 0.8602], ["O", 0.9858, 0.5124, 0.6423], ["Sc", 0.7837, 0.8569, 0.8402], ["Lu", 0.7285, 0.0941, 0.8632], ["Lu", 0.1921, 0.4205, 0.7891], ["Sc", 0.664, 0.1658, 0.9339], ["O", 0.8452, 0.1828, 0.6459], ["Lu", 0.0004, 0.143, 0.7302], ["Sc", 0.8297, 0.9851, 0.9245], ["O", 0.1517, 0.6363, 0.6918], ["O", 0.6472, 0.1473, 0.7011], ["O", 0.9879, 0.4807, 0.9605], ["O", 0.3216, 0.813, 0.9084], ["O", 0.6761, 0.842, 0.6463], ["O", 0.0495, 0.4727, 0.8113], ["Lu", 0.0378, 0.1354, 0.8655], ["Lu", 0.8602, 0.8495, 0.6731], ["O", 0.6743, 0.8339, 0.9577], ["Sc", 0.8252, 0.4901, 0.9328], ["Sc", 0.9906, 0.3194, 0.9344], ["O", 0.1646, 0.3367, 0.6455], ["O", 0.1348, 0.4799, 0.9085], ["O", 0.9752, 0.5993, 0.8585], ["O", 0.4988, 0.0014, 0.9591]]}, "definitions": "The barrier for holes is the channel's valence edge less the insulator's, and that for electrons is the insulator's conduction edge less the channel's. By our own rule, the glass's valence edge passes over one filled level for every 20 anions, which in oxides usually puts it 0.2 to 0.7 eV under the highest, and with nitrogen can put it further. Its conduction edge passes over up to as many empty levels that are spread over fewer than ten atoms.", "notes_on_the_results": {"known_limit": "Against 12 measured cases on GaN and SiC, ten of this method's conduction edges were within about 0.8 eV, as often high as low. MgO's was about 3 eV too low, and that of an oxide of Al and Ti 1.5 eV too high. So a change in the barrier for electrons between insulators was no better than predicting none. "}, "run_times": ["r²SCAN and HSE06 on the channel's crystal (4 atoms): 11 s on 16 vCPUs (Intel Xeon).", "melt, quench and vibrations of the glass with PET-MAD, 6 runs (105 atoms): 1,645 to 2,265 s each on 4 vCPUs (AMD EPYC).", "r²SCAN relaxation of the glass in the DFT code, 6 runs (105 atoms): 235 to 772 s each on 16 vCPUs (AMD EPYC, Intel Xeon).", "levels of the glass in the DFT code, once with HSE06 and twice with dielectric-dependent PBE0, 6 runs (105 atoms): 438 to 767 s each on 16 vCPUs (AMD EPYC, Intel Xeon).", "melt and quench of the insulator on the channel with PET-MAD, 10 runs (287 atoms): 771 to 1,441 s each on 16 vCPUs (AMD EPYC, Intel Xeon).", "r²SCAN relaxation of the stack in the DFT code, 10 runs (377 atoms): 451 to 711 s each on 16 vCPUs (AMD EPYC, Intel Xeon)."]}